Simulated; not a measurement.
{"formula": "RbNbS3", "space_group": "Cmc2_1", "property": "Bader charges", "method": {"name": "r²SCAN+rVV10, with Bader's analysis of the density", "program": "our DFT code", "known_error": "In our tests on over 100 crystals, our DFT code's and VASP's mean charges of an element differed by 0.01 e in the median, and by about 0.3 e at most, in perchlorates, where our DFT code's match a calculation with all the electrons."}, "notes": ["Sites are numbered by element in the order of the structure's list, and are given only where an element's atoms differ by 0.05 e or more.", "A Bader charge is not an oxidation state: in a salt it's usually smaller, and in an alloy it also counts how the atoms share the space.", "Our own script averages the atoms' charges, and gives any maximum of the density on a bond between two like atoms of a non-metal or metalloid to those atoms."], "caution": "The crystal's structure or ground state is in some doubt; see the notes after the results.", "structure": {"cell": {"a": 7.028, "b": 12.464, "c": 6.082}, "sites": [["Rb", "4a", 0, 0.1735, 0], ["Nb", "4a", 0, 0.4634, 0.3111], ["S", "4a", 0, 0.31, 0.4945], ["S", "8b", 0.2355, 0.439, 0.0109]], "relaxed_in": "r²SCAN+rVV10", "starting_structure": "a calculated one from the Open Quantum Materials Database"}, "values": {"mean_charges_e": {"Rb": 0.85, "Nb": 1.95, "S": -0.93}, "charges_of_unlike_sites_e": {"S1": -0.87, "S2": -0.97}, "mean_basin_volumes_Å3": {"Rb": 27.6, "Nb": 12.5, "S": 31.1}}, "ground_state": {"method": "r²SCAN+rVV10", "program": "our DFT code", "energy_above_hull_meV_per_atom": 15, "magnetic_order": "none"}, "notes_on_the_results": {"notes": ["The remaining notes are on the crystal's structure and ground state.", "The crystal's relaxation moved far from the starting structure.", "At its size, the gap in r²SCAN+rVV10 is typically 20 to 40% too narrow, by our tests, and can be under half the real one."]}, "run_times": {"this_property": ["Our DFT code, r²SCAN+rVV10 single point with Bader charges (10 atoms, 144 k-points): 41 s on 4 vCPUs (Intel Xeon)."]}}